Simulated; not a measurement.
{"formula": "TmI3", "space_group": "C2/m", "property": "effective masses", "method": {"name": "r²SCAN+rVV10 without spin–orbit coupling or phonons, as the bare bands' conductivity masses, averaged over each edge's carriers at 300 K", "program": "Our DFT code and BoltzTraP2 26.3.1", "known_error": "We have no test with 4f electrons in the core, and in our tests against HSE06 with spin–orbit coupling, r²SCAN's mean masses were 8% off for the electrons of 12 semiconductors and 13% off for the holes of nine, which were mostly too light."}, "notes": ["The layers lie in the ab plane.", "A carrier's mass is the harmonic mean over directions.", "The distance to the next band is the least at one k-point, among the states within 0.1 eV of the edge.", "Spin–orbit coupling on its heavy atoms can change the masses markedly.", "Real 4f levels, which are left out, can lie within the gap, and then take the place of a band edge.", "Coordinates of k are in the reciprocal axes of the conventional cell.", "The remaining notes are on the crystal's structure and ground state.", "Tm is calculated as trivalent, with its 4f electrons held in the core, so their moment and levels are left out. Its PAW file is pslibrary's, regenerated with an added f projector that was set by agreement with VASP.", "Tm's empty 4f level may really lie below the conduction band, and narrow the gap.", "The gap in r²SCAN+rVV10 is usually too narrow, unless a real 4f level lies inside it.", "With spin–orbit coupling a gap in r²SCAN+rVV10 is usually too narrow, so it needn't be nearer the real one than the gap without.", "The ground state's values with spin–orbit coupling are our DFT code's without it, plus the changes that VASP finds in r²SCAN, since our DFT code can't add it with our PAW files that hold 4f electrons in the core."], "caution": "The crystal's structure or ground state is in some doubt; see the notes after the results.", "values": {"electron_mass_mₑ": 0.77, "electron_masses_by_direction_mₑ": {"along b": 0.56, "at 10° from [101]": 0.7, "at 10° from [10−1]": 1.5}, "electron_mass_within_layers_mₑ": 0.7, "electron_density_of_states_mass_mₑ": 0.99, "effective_density_of_conduction_states_at_300_K_per_cm3": 2.5e+19, "conduction_bottom_at": "zone-boundary point k = (0, 1, 0)", "distance_to_the_next_conduction_band_eV": 0.25, "hole_mass_mₑ": 1.3, "hole_masses_by_direction_mₑ": {"at 19° from the normal to the ab plane": 0.68, "at 19° from a": 1.7, "along b": 3.4}, "hole_mass_within_layers_mₑ": 2.0, "hole_density_of_states_mass_mₑ": 2.0, "effective_density_of_valence_states_at_300_K_per_cm3": 7e+19, "valence_top_at": "zone-boundary point k = (0, 1, 0)", "distance_to_the_next_valence_band_eV": 0.0}, "structure": {"cell": {"a": 7.398, "b": 12.803, "c": 7.385, "beta": 109.41}, "sites": [["Tm", "4g", 0, 0.1666, 0], ["I", "4i", 0.2379, 0, 0.2507], ["I", "8j", 0.2468, 0.1713, 0.7529]], "relaxed_in": "r²SCAN+rVV10", "starting_structure": "a calculated one from the Alexandria database"}, "ground_state": {"method": "r²SCAN+rVV10", "program": "our DFT code", "energy_above_hull_meV_per_atom": 0, "magnetic_order_without_4f_moments": "none"}, "notes_on_the_results": {"notes": ["The remaining notes are on the crystal's structure and ground state.", "The ground state's band edges weren't searched for again with spin–orbit coupling, so its gap with that may be too wide."]}, "run_times": {"this_property": ["Our DFT code, r²SCAN+rVV10 single point with band energies, 5 runs (8 atoms, 3×3×3 k-mesh): from 8 s (bands at 55 k-points) to 25 s (bands at 320 k-points) on 16 vCPUs (Intel Xeon), summing to 82 s.", "Our DFT code, r²SCAN+rVV10 single point with band energies (8 atoms, 3×3×3 k-mesh, bands at 42 k-points): 30 s on 4 vCPUs (Intel Xeon).", "BoltzTraP2, band interpolation and Boltzmann transport (8 atoms, 8 bands, 619 irreducible k-points): 27 s on 4 vCPUs (AMD EPYC).", "Together these used 26 vCPU-minutes."]}}